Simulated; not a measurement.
{"series": "H beside P on the Si site of 4H-SiC in a stack of SiO₂ on the polar faces of 4H-SiC, by its depth at interface 1, the Si face, (0001), of 4H-SiC under SiO₂", "what_changes": "its depth, and with it the local bonds and strain, which differ from site to site", "about": "These values are gathered from the members' own records, and the series may have further members that aren't given here. A pair of members is compared in the methods that have both. The methods disagree on it if two put it in opposite orders, each by more than any stated margin, and it's otherwise too close to tell if one is within that margin. Signs are counted likewise. A percentage is null where the mean size is within the margin. Agreement between methods doesn't show that they're right.", "quantities": [{"quantity": "the binding energy against the free atoms or radicals, in eV, with the Fermi level at mid-gap in 4H-SiC", "methods_and_checks": ["Plane-wave PAW DFT, with waves that fade out about a cutoff of 510 eV and end at 561, the one k-point (¼, ¼, ¼) and 0.01 eV of Gaussian smearing. The meta-GGA r²SCAN and the screened hybrid HSE06 each relaxed all the atoms, at a fixed lattice. The learned potential PET-MAD proposed the forms. Each defect is in its lowest held charge, and a group such as OH is whole unless a note says otherwise. A layer's band edges are calculated apart, in the same functional on a k-mesh, and lined up by the potential at its inner atoms. They are the bulk material's, and lack a thin layer's confinement, though a monolayer's are those of the lone sheet. A crystal's have r²SCAN's shift from spin–orbit coupling, which nothing else has, and a glass's lie in the tails of its bands. Against 10 measured activation energies of H₂'s reaction with dangling bonds and of the H's loss, with zero-point terms, HSE06 was 0.35 eV off on average (16% of their size). That missed our marks, but beat predicting no change between like cases. The others' mean misses were: HISS 0.36 eV (17%), r²SCAN 0.39 eV (18%). At the Si and Ge of a channel, its barriers counted from H₂ in the gas were on average 0.33 eV too low (21%), and its energies to free an H atom 0.48 eV too high (18%). Some of the measured barriers count from H₂ dissolved in the oxide, which could move that first error by 0.1 eV (6%) either way. Those are all in Si, SiGe, SiC or SiO₂, and no other material's, passivant's or step's energy was checked. r²SCAN's anharmonic X–H stretches were on average 2.6% from 12 measured ones, some of them on free surfaces. That failed our check, as it did no better between like cases than predicting no change. Against 10 measured levels of dangling bonds at Si and SiC under SiO₂, HSE06 was 0.58 eV off on average (28% of the gap). That failed our check, as it did no better between like cases than predicting no change. On Si its +1/0 levels were on average 0.31 eV too low (28%), and its 0/−1 levels 0.13 eV too high (12%). On SiC those of a C adatom over a second-layer C, which may not be the measured centre, were 2.01 eV too high (62%). On the hollow site, which was tried afterwards, its +1/0 level was 0.43 eV too low (13%), and its 0/−1 level 0.92 eV too high (28%). Against 46 measured levels of main-group defects in bulk crystals, placed in the middle of such stacks' channels, HSE06 gave a value for 43, and was 0.13 eV off on average (7% of the gap). That missed our marks, but beat predicting no change between like cases. Against 24 measured levels of transition metals placed likewise, HSE06 was 0.18 eV off on average (13% of the gap). That passed our check. Against 9 measured levels in insulators, which are less surely assigned, HSE06 gave a value for 7, and was 0.54 eV off on average (8% of the insulator's calculated gap), mostly too low. That missed our marks, but beat predicting no change between like cases. Against 36 measured valence offsets at insulators, HSE06 was 0.73 eV off on average (36% of their size), mostly too low. That missed our marks, but beat predicting no change between like cases. HSE06's isotropic hyperfine couplings were a median of 22% from 9 measured ones. That missed our marks, but beat predicting no change between like cases. For SiO₂ on the polar faces of 4H-SiC, the HSE06 barrier for holes from 4H-SiC into amorphous SiO₂, at its (0001) face, is 0.64 eV (23%) under the median of 4 laboratories' measurements, which span 1.1 eV. For SiO₂ on the polar faces of 4H-SiC, the HSE06 barrier for electrons from the valence edge of 4H-SiC into amorphous SiO₂, at its (0001) face, is 0.72 eV (12%) under one laboratory's measurement."], "members": [{"member": "at a depth of 0.8 Å (Si177, which was bonded to three C and one O)", "note": "At mid-gap HSE06 has the charge +1 when bare, and +1 with the passivant. ", "HSE06": 2.35, "HISS": 2.57, "r²SCAN": 2.58}, {"member": "at a depth of 3.2 Å (Si146, which was bonded to four C)", "note": "At mid-gap HSE06 has the charge +1 when bare, and 0 with the passivant. In HSE06's charge +2 the passivant isn't bonded to P283, as it is in the rest. A level between the two sorts moves the passivant, which may have a barrier. Bare: In HSE06's charge 0 the unpaired carrier is diffuse, with 63% of its spin near the defect and at most 14% on any atom, and the level +1/0 lies near or past a band edge. So that may be a shallow state which this small cell confines, and whose depth it can't give.", "HSE06": 0.26, "HISS": 0.09, "r²SCAN": 0.44}, {"member": "at a depth of 5.8 Å (Si119, which was bonded to four C)", "note": "At mid-gap HSE06 has the charge +1 when bare, and 0 with the passivant. In HSE06's charge +2 and 0 the passivant isn't bonded to P283, as it is in the rest. A level between the two sorts moves the passivant, which may have a barrier.", "HSE06": 0.09, "HISS": -0.07, "r²SCAN": 0.28}], "agreement": {"margin": 0.05, "all methods": {"on_each_member's_sign": {"agree": 2, "disagree": 1}, "on_each_pair's_order": {"agree": 3, "disagree": 0}}, "HISS against HSE06": {"on_each_member's_sign": {"agree": 2, "disagree": 1}, "on_each_pair's_order": {"agree": 3, "disagree": 0}, "mean_difference": -0.0367, "mean_absolute_difference_as_percent_of_the_mean_size": 20.4, "mean_absolute_difference_in_changes_between_members_as_percent_of_their_mean_size": 17.3}, "r²SCAN against HSE06": {"on_each_member's_sign": {"agree": 3, "disagree": 0}, "on_each_pair's_order": {"agree": 3, "disagree": 0}, "mean_difference": 0.2, "mean_absolute_difference_as_percent_of_the_mean_size": 22.2, "mean_absolute_difference_in_changes_between_members_as_percent_of_their_mean_size": 2.2}}}, {"quantity": "the energy that passivation takes up, in eV, with atoms exchanged with their elements and the Fermi level at mid-gap in 4H-SiC", "methods_and_checks": ["Plane-wave PAW DFT, with waves that fade out about a cutoff of 510 eV and end at 561, the one k-point (¼, ¼, ¼) and 0.01 eV of Gaussian smearing. The meta-GGA r²SCAN and the screened hybrid HSE06 each relaxed all the atoms, at a fixed lattice. The learned potential PET-MAD proposed the forms. Each defect is in its lowest held charge, and a group such as OH is whole unless a note says otherwise. A layer's band edges are calculated apart, in the same functional on a k-mesh, and lined up by the potential at its inner atoms. They are the bulk material's, and lack a thin layer's confinement, though a monolayer's are those of the lone sheet. A crystal's have r²SCAN's shift from spin–orbit coupling, which nothing else has, and a glass's lie in the tails of its bands. Against 10 measured activation energies of H₂'s reaction with dangling bonds and of the H's loss, with zero-point terms, HSE06 was 0.35 eV off on average (16% of their size). That missed our marks, but beat predicting no change between like cases. The others' mean misses were: HISS 0.36 eV (17%), r²SCAN 0.39 eV (18%). At the Si and Ge of a channel, its barriers counted from H₂ in the gas were on average 0.33 eV too low (21%), and its energies to free an H atom 0.48 eV too high (18%). Some of the measured barriers count from H₂ dissolved in the oxide, which could move that first error by 0.1 eV (6%) either way. Those are all in Si, SiGe, SiC or SiO₂, and no other material's, passivant's or step's energy was checked. r²SCAN's anharmonic X–H stretches were on average 2.6% from 12 measured ones, some of them on free surfaces. That failed our check, as it did no better between like cases than predicting no change. Against 10 measured levels of dangling bonds at Si and SiC under SiO₂, HSE06 was 0.58 eV off on average (28% of the gap). That failed our check, as it did no better between like cases than predicting no change. On Si its +1/0 levels were on average 0.31 eV too low (28%), and its 0/−1 levels 0.13 eV too high (12%). On SiC those of a C adatom over a second-layer C, which may not be the measured centre, were 2.01 eV too high (62%). On the hollow site, which was tried afterwards, its +1/0 level was 0.43 eV too low (13%), and its 0/−1 level 0.92 eV too high (28%). Against 46 measured levels of main-group defects in bulk crystals, placed in the middle of such stacks' channels, HSE06 gave a value for 43, and was 0.13 eV off on average (7% of the gap). That missed our marks, but beat predicting no change between like cases. Against 24 measured levels of transition metals placed likewise, HSE06 was 0.18 eV off on average (13% of the gap). That passed our check. Against 9 measured levels in insulators, which are less surely assigned, HSE06 gave a value for 7, and was 0.54 eV off on average (8% of the insulator's calculated gap), mostly too low. That missed our marks, but beat predicting no change between like cases. Against 36 measured valence offsets at insulators, HSE06 was 0.73 eV off on average (36% of their size), mostly too low. That missed our marks, but beat predicting no change between like cases. HSE06's isotropic hyperfine couplings were a median of 22% from 9 measured ones. That missed our marks, but beat predicting no change between like cases. For SiO₂ on the polar faces of 4H-SiC, the HSE06 barrier for holes from 4H-SiC into amorphous SiO₂, at its (0001) face, is 0.64 eV (23%) under the median of 4 laboratories' measurements, which span 1.1 eV. For SiO₂ on the polar faces of 4H-SiC, the HSE06 barrier for electrons from the valence edge of 4H-SiC into amorphous SiO₂, at its (0001) face, is 0.72 eV (12%) under one laboratory's measurement."], "members": [{"member": "at a depth of 0.8 Å (Si177, which was bonded to three C and one O)", "note": "At mid-gap HSE06 has the charge +1 when bare, and +1 with the passivant. ", "HSE06": -0.08, "HISS": -0.31, "r²SCAN": -0.24}, {"member": "at a depth of 3.2 Å (Si146, which was bonded to four C)", "note": "At mid-gap HSE06 has the charge +1 when bare, and 0 with the passivant. In HSE06's charge +2 the passivant isn't bonded to P283, as it is in the rest. A level between the two sorts moves the passivant, which may have a barrier. Bare: In HSE06's charge 0 the unpaired carrier is diffuse, with 63% of its spin near the defect and at most 14% on any atom, and the level +1/0 lies near or past a band edge. So that may be a shallow state which this small cell confines, and whose depth it can't give.", "HSE06": 2.0, "HISS": 2.17, "r²SCAN": 1.9}, {"member": "at a depth of 5.8 Å (Si119, which was bonded to four C)", "note": "At mid-gap HSE06 has the charge +1 when bare, and 0 with the passivant. In HSE06's charge +2 and 0 the passivant isn't bonded to P283, as it is in the rest. A level between the two sorts moves the passivant, which may have a barrier.", "HSE06": 2.18, "HISS": 2.33, "r²SCAN": 2.06}], "agreement": {"margin": 0.05, "all methods": {"on_each_member's_sign": {"agree": 3, "disagree": 0}, "on_each_pair's_order": {"agree": 3, "disagree": 0}}, "HISS against HSE06": {"on_each_member's_sign": {"agree": 3, "disagree": 0}, "on_each_pair's_order": {"agree": 3, "disagree": 0}, "mean_difference": 0.03, "mean_absolute_difference_as_percent_of_the_mean_size": 12.9, "mean_absolute_difference_in_changes_between_members_as_percent_of_their_mean_size": 17.7}, "r²SCAN against HSE06": {"on_each_member's_sign": {"agree": 3, "disagree": 0}, "on_each_pair's_order": {"agree": 3, "disagree": 0}, "mean_difference": -0.127, "mean_absolute_difference_as_percent_of_the_mean_size": 8.9, "mean_absolute_difference_in_changes_between_members_as_percent_of_their_mean_size": 2.7}}}, {"quantity": "the level +2/+1 with the passivant, in eV over the valence edge of 4H-SiC", "methods_and_checks": ["Plane-wave PAW DFT, with waves that fade out about a cutoff of 510 eV and end at 561, the one k-point (¼, ¼, ¼) and 0.01 eV of Gaussian smearing. The meta-GGA r²SCAN and the screened hybrid HSE06 each relaxed all the atoms, at a fixed lattice. The learned potential PET-MAD proposed the forms. Each defect is in its lowest held charge, and a group such as OH is whole unless a note says otherwise. A layer's band edges are calculated apart, in the same functional on a k-mesh, and lined up by the potential at its inner atoms. They are the bulk material's, and lack a thin layer's confinement, though a monolayer's are those of the lone sheet. A crystal's have r²SCAN's shift from spin–orbit coupling, which nothing else has, and a glass's lie in the tails of its bands. Against 10 measured activation energies of H₂'s reaction with dangling bonds and of the H's loss, with zero-point terms, HSE06 was 0.35 eV off on average (16% of their size). That missed our marks, but beat predicting no change between like cases. The others' mean misses were: HISS 0.36 eV (17%), r²SCAN 0.39 eV (18%). At the Si and Ge of a channel, its barriers counted from H₂ in the gas were on average 0.33 eV too low (21%), and its energies to free an H atom 0.48 eV too high (18%). Some of the measured barriers count from H₂ dissolved in the oxide, which could move that first error by 0.1 eV (6%) either way. Those are all in Si, SiGe, SiC or SiO₂, and no other material's, passivant's or step's energy was checked. r²SCAN's anharmonic X–H stretches were on average 2.6% from 12 measured ones, some of them on free surfaces. That failed our check, as it did no better between like cases than predicting no change. Against 10 measured levels of dangling bonds at Si and SiC under SiO₂, HSE06 was 0.58 eV off on average (28% of the gap). That failed our check, as it did no better between like cases than predicting no change. On Si its +1/0 levels were on average 0.31 eV too low (28%), and its 0/−1 levels 0.13 eV too high (12%). On SiC those of a C adatom over a second-layer C, which may not be the measured centre, were 2.01 eV too high (62%). On the hollow site, which was tried afterwards, its +1/0 level was 0.43 eV too low (13%), and its 0/−1 level 0.92 eV too high (28%). Against 46 measured levels of main-group defects in bulk crystals, placed in the middle of such stacks' channels, HSE06 gave a value for 43, and was 0.13 eV off on average (7% of the gap). That missed our marks, but beat predicting no change between like cases. Against 24 measured levels of transition metals placed likewise, HSE06 was 0.18 eV off on average (13% of the gap). That passed our check. Against 9 measured levels in insulators, which are less surely assigned, HSE06 gave a value for 7, and was 0.54 eV off on average (8% of the insulator's calculated gap), mostly too low. That missed our marks, but beat predicting no change between like cases. Against 36 measured valence offsets at insulators, HSE06 was 0.73 eV off on average (36% of their size), mostly too low. That missed our marks, but beat predicting no change between like cases. HSE06's isotropic hyperfine couplings were a median of 22% from 9 measured ones. That missed our marks, but beat predicting no change between like cases. For SiO₂ on the polar faces of 4H-SiC, the HSE06 barrier for holes from 4H-SiC into amorphous SiO₂, at its (0001) face, is 0.64 eV (23%) under the median of 4 laboratories' measurements, which span 1.1 eV. For SiO₂ on the polar faces of 4H-SiC, the HSE06 barrier for electrons from the valence edge of 4H-SiC into amorphous SiO₂, at its (0001) face, is 0.72 eV (12%) under one laboratory's measurement."], "members": [{"member": "at a depth of 0.8 Å (Si177, which was bonded to three C and one O)", "HSE06": 0.94, "HISS": 1.18, "TASK": 0.45, "r²SCAN": 0.42}, {"member": "at a depth of 3.2 Å (Si146, which was bonded to four C)", "note": "In HSE06 these two charges are never the lowest together. In HSE06's charge +2 the passivant isn't bonded to P283, as it is in the rest. A level between the two sorts moves the passivant, which may have a barrier. Bare: In HSE06's charge 0 the unpaired carrier is diffuse, with 63% of its spin near the defect and at most 14% on any atom, and the level +1/0 lies near or past a band edge. So that may be a shallow state which this small cell confines, and whose depth it can't give.", "HSE06": 1.35, "HISS": 1.7, "TASK": 0.88, "r²SCAN": 0.82}, {"member": "at a depth of 5.8 Å (Si119, which was bonded to four C)", "note": "In HSE06 these two charges are never the lowest together. In HSE06's charge +2 and 0 the passivant isn't bonded to P283, as it is in the rest. A level between the two sorts moves the passivant, which may have a barrier.", "HSE06": 2.06, "HISS": 2.38, "TASK": 1.86, "r²SCAN": 1.58}], "agreement": {"margin": 0.05, "HISS against HSE06": {"on_each_member's_sign": {"agree": 3, "disagree": 0}, "on_each_pair's_order": {"agree": 3, "disagree": 0}, "mean_difference": 0.303, "mean_absolute_difference_as_percent_of_the_mean_size": 20.9, "mean_absolute_difference_in_changes_between_members_as_percent_of_their_mean_size": 9.8}, "TASK against HSE06": {"on_each_member's_sign": {"agree": 3, "disagree": 0}, "on_each_pair's_order": {"agree": 3, "disagree": 0}, "mean_difference": -0.387, "mean_absolute_difference_as_percent_of_the_mean_size": 26.7, "mean_absolute_difference_in_changes_between_members_as_percent_of_their_mean_size": 25.9}, "r²SCAN against HSE06": {"on_each_member's_sign": {"agree": 3, "disagree": 0}, "on_each_pair's_order": {"agree": 3, "disagree": 0}, "mean_difference": -0.51, "mean_absolute_difference_as_percent_of_the_mean_size": 35.2, "mean_absolute_difference_in_changes_between_members_as_percent_of_their_mean_size": 4.5}}}, {"quantity": "the level +1/0 with the passivant, in eV over the valence edge of 4H-SiC", "methods_and_checks": ["Plane-wave PAW DFT, with waves that fade out about a cutoff of 510 eV and end at 561, the one k-point (¼, ¼, ¼) and 0.01 eV of Gaussian smearing. The meta-GGA r²SCAN and the screened hybrid HSE06 each relaxed all the atoms, at a fixed lattice. The learned potential PET-MAD proposed the forms. Each defect is in its lowest held charge, and a group such as OH is whole unless a note says otherwise. A layer's band edges are calculated apart, in the same functional on a k-mesh, and lined up by the potential at its inner atoms. They are the bulk material's, and lack a thin layer's confinement, though a monolayer's are those of the lone sheet. A crystal's have r²SCAN's shift from spin–orbit coupling, which nothing else has, and a glass's lie in the tails of its bands. Against 10 measured activation energies of H₂'s reaction with dangling bonds and of the H's loss, with zero-point terms, HSE06 was 0.35 eV off on average (16% of their size). That missed our marks, but beat predicting no change between like cases. The others' mean misses were: HISS 0.36 eV (17%), r²SCAN 0.39 eV (18%). At the Si and Ge of a channel, its barriers counted from H₂ in the gas were on average 0.33 eV too low (21%), and its energies to free an H atom 0.48 eV too high (18%). Some of the measured barriers count from H₂ dissolved in the oxide, which could move that first error by 0.1 eV (6%) either way. Those are all in Si, SiGe, SiC or SiO₂, and no other material's, passivant's or step's energy was checked. r²SCAN's anharmonic X–H stretches were on average 2.6% from 12 measured ones, some of them on free surfaces. That failed our check, as it did no better between like cases than predicting no change. Against 10 measured levels of dangling bonds at Si and SiC under SiO₂, HSE06 was 0.58 eV off on average (28% of the gap). That failed our check, as it did no better between like cases than predicting no change. On Si its +1/0 levels were on average 0.31 eV too low (28%), and its 0/−1 levels 0.13 eV too high (12%). On SiC those of a C adatom over a second-layer C, which may not be the measured centre, were 2.01 eV too high (62%). On the hollow site, which was tried afterwards, its +1/0 level was 0.43 eV too low (13%), and its 0/−1 level 0.92 eV too high (28%). Against 46 measured levels of main-group defects in bulk crystals, placed in the middle of such stacks' channels, HSE06 gave a value for 43, and was 0.13 eV off on average (7% of the gap). That missed our marks, but beat predicting no change between like cases. Against 24 measured levels of transition metals placed likewise, HSE06 was 0.18 eV off on average (13% of the gap). That passed our check. Against 9 measured levels in insulators, which are less surely assigned, HSE06 gave a value for 7, and was 0.54 eV off on average (8% of the insulator's calculated gap), mostly too low. That missed our marks, but beat predicting no change between like cases. Against 36 measured valence offsets at insulators, HSE06 was 0.73 eV off on average (36% of their size), mostly too low. That missed our marks, but beat predicting no change between like cases. HSE06's isotropic hyperfine couplings were a median of 22% from 9 measured ones. That missed our marks, but beat predicting no change between like cases. For SiO₂ on the polar faces of 4H-SiC, the HSE06 barrier for holes from 4H-SiC into amorphous SiO₂, at its (0001) face, is 0.64 eV (23%) under the median of 4 laboratories' measurements, which span 1.1 eV. For SiO₂ on the polar faces of 4H-SiC, the HSE06 barrier for electrons from the valence edge of 4H-SiC into amorphous SiO₂, at its (0001) face, is 0.72 eV (12%) under one laboratory's measurement."], "members": [{"member": "at a depth of 0.8 Å (Si177, which was bonded to three C and one O)", "HSE06": 2.58, "HISS": 3.19, "TASK": 2.52, "r²SCAN": 2.3}, {"member": "at a depth of 3.2 Å (Si146, which was bonded to four C)", "note": "In HSE06 these two charges are never the lowest together. In HSE06's charge +2 the passivant isn't bonded to P283, as it is in the rest. A level between the two sorts moves the passivant, which may have a barrier. Bare: In HSE06's charge 0 the unpaired carrier is diffuse, with 63% of its spin near the defect and at most 14% on any atom, and the level +1/0 lies near or past a band edge. So that may be a shallow state which this small cell confines, and whose depth it can't give.", "HSE06": 1.32, "HISS": 1.68, "TASK": 1.24, "r²SCAN": 1.1}, {"member": "at a depth of 5.8 Å (Si119, which was bonded to four C)", "note": "In HSE06 these two charges are never the lowest together. In HSE06's charge +2 and 0 the passivant isn't bonded to P283, as it is in the rest. A level between the two sorts moves the passivant, which may have a barrier.", "HSE06": 0.69, "HISS": 1.06, "TASK": 0.37, "r²SCAN": 0.42}], "agreement": {"margin": 0.05, "HISS against HSE06": {"on_each_member's_sign": {"agree": 3, "disagree": 0}, "on_each_pair's_order": {"agree": 3, "disagree": 0}, "mean_difference": 0.447, "mean_absolute_difference_as_percent_of_the_mean_size": 29.2, "mean_absolute_difference_in_changes_between_members_as_percent_of_their_mean_size": 13.2}, "TASK against HSE06": {"on_each_member's_sign": {"agree": 3, "disagree": 0}, "on_each_pair's_order": {"agree": 3, "disagree": 0}, "mean_difference": -0.153, "mean_absolute_difference_as_percent_of_the_mean_size": 10.0, "mean_absolute_difference_in_changes_between_members_as_percent_of_their_mean_size": 13.8}, "r²SCAN against HSE06": {"on_each_member's_sign": {"agree": 3, "disagree": 0}, "on_each_pair's_order": {"agree": 3, "disagree": 0}, "mean_difference": -0.257, "mean_absolute_difference_as_percent_of_the_mean_size": 16.8, "mean_absolute_difference_in_changes_between_members_as_percent_of_their_mean_size": 3.2}}}, {"quantity": "the level +2/0 with the passivant, in eV over the valence edge of 4H-SiC", "methods_and_checks": ["Plane-wave PAW DFT, with waves that fade out about a cutoff of 510 eV and end at 561, the one k-point (¼, ¼, ¼) and 0.01 eV of Gaussian smearing. The meta-GGA r²SCAN and the screened hybrid HSE06 each relaxed all the atoms, at a fixed lattice. The learned potential PET-MAD proposed the forms. Each defect is in its lowest held charge, and a group such as OH is whole unless a note says otherwise. A layer's band edges are calculated apart, in the same functional on a k-mesh, and lined up by the potential at its inner atoms. They are the bulk material's, and lack a thin layer's confinement, though a monolayer's are those of the lone sheet. A crystal's have r²SCAN's shift from spin–orbit coupling, which nothing else has, and a glass's lie in the tails of its bands. Against 10 measured activation energies of H₂'s reaction with dangling bonds and of the H's loss, with zero-point terms, HSE06 was 0.35 eV off on average (16% of their size). That missed our marks, but beat predicting no change between like cases. The others' mean misses were: HISS 0.36 eV (17%), r²SCAN 0.39 eV (18%). At the Si and Ge of a channel, its barriers counted from H₂ in the gas were on average 0.33 eV too low (21%), and its energies to free an H atom 0.48 eV too high (18%). Some of the measured barriers count from H₂ dissolved in the oxide, which could move that first error by 0.1 eV (6%) either way. Those are all in Si, SiGe, SiC or SiO₂, and no other material's, passivant's or step's energy was checked. r²SCAN's anharmonic X–H stretches were on average 2.6% from 12 measured ones, some of them on free surfaces. That failed our check, as it did no better between like cases than predicting no change. Against 10 measured levels of dangling bonds at Si and SiC under SiO₂, HSE06 was 0.58 eV off on average (28% of the gap). That failed our check, as it did no better between like cases than predicting no change. On Si its +1/0 levels were on average 0.31 eV too low (28%), and its 0/−1 levels 0.13 eV too high (12%). On SiC those of a C adatom over a second-layer C, which may not be the measured centre, were 2.01 eV too high (62%). On the hollow site, which was tried afterwards, its +1/0 level was 0.43 eV too low (13%), and its 0/−1 level 0.92 eV too high (28%). Against 46 measured levels of main-group defects in bulk crystals, placed in the middle of such stacks' channels, HSE06 gave a value for 43, and was 0.13 eV off on average (7% of the gap). That missed our marks, but beat predicting no change between like cases. Against 24 measured levels of transition metals placed likewise, HSE06 was 0.18 eV off on average (13% of the gap). That passed our check. Against 9 measured levels in insulators, which are less surely assigned, HSE06 gave a value for 7, and was 0.54 eV off on average (8% of the insulator's calculated gap), mostly too low. That missed our marks, but beat predicting no change between like cases. Against 36 measured valence offsets at insulators, HSE06 was 0.73 eV off on average (36% of their size), mostly too low. That missed our marks, but beat predicting no change between like cases. HSE06's isotropic hyperfine couplings were a median of 22% from 9 measured ones. That missed our marks, but beat predicting no change between like cases. For SiO₂ on the polar faces of 4H-SiC, the HSE06 barrier for holes from 4H-SiC into amorphous SiO₂, at its (0001) face, is 0.64 eV (23%) under the median of 4 laboratories' measurements, which span 1.1 eV. For SiO₂ on the polar faces of 4H-SiC, the HSE06 barrier for electrons from the valence edge of 4H-SiC into amorphous SiO₂, at its (0001) face, is 0.72 eV (12%) under one laboratory's measurement."], "members": [{"member": "at a depth of 3.2 Å (Si146, which was bonded to four C)", "note": "In HSE06's charge +2 the passivant isn't bonded to P283, as it is in the rest. A level between the two sorts moves the passivant, which may have a barrier. Bare: In HSE06's charge 0 the unpaired carrier is diffuse, with 63% of its spin near the defect and at most 14% on any atom, and the level +1/0 lies near or past a band edge. So that may be a shallow state which this small cell confines, and whose depth it can't give.", "HSE06": 1.33, "HISS": 1.69, "TASK": 1.06, "r²SCAN": 0.96}, {"member": "at a depth of 5.8 Å (Si119, which was bonded to four C)", "note": "In HSE06's charge +2 and 0 the passivant isn't bonded to P283, as it is in the rest. A level between the two sorts moves the passivant, which may have a barrier.", "HSE06": 1.38, "HISS": 1.72, "TASK": 1.11, "r²SCAN": 1.0}], "agreement": {"margin": 0.05, "HISS against HSE06": {"on_each_member's_sign": {"agree": 2, "disagree": 0}, "on_each_pair's_order": {"agree": 0, "disagree": 0, "too_close_to_tell": 1}, "mean_difference": 0.35, "mean_absolute_difference_as_percent_of_the_mean_size": 25.8, "mean_absolute_difference_in_changes_between_members_as_percent_of_their_mean_size": null}, "TASK against HSE06": {"on_each_member's_sign": {"agree": 2, "disagree": 0}, "on_each_pair's_order": {"agree": 0, "disagree": 0, "too_close_to_tell": 1}, "mean_difference": -0.27, "mean_absolute_difference_as_percent_of_the_mean_size": 19.9, "mean_absolute_difference_in_changes_between_members_as_percent_of_their_mean_size": null}, "r²SCAN against HSE06": {"on_each_member's_sign": {"agree": 2, "disagree": 0}, "on_each_pair's_order": {"agree": 0, "disagree": 0, "too_close_to_tell": 1}, "mean_difference": -0.375, "mean_absolute_difference_as_percent_of_the_mean_size": 27.7, "mean_absolute_difference_in_changes_between_members_as_percent_of_their_mean_size": null}}}]}